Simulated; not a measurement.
{"formula": "Sr4Cr3O10", "space_group": "I4/mmm", "property": "pair of antisites", "of": {"defect": "Cr and Sr on each other's sites", "charge": 0}, "method": {"name": "r²SCAN+U (U = 1 eV on Cr) supercell, relaxed in a fixed cell", "program": "dft", "known_error": "It wasn't checked against measurement; in our tests larger cells changed it by up to 0.52 eV, and may change it by more where the two atoms aren't neighbours or leave their sites."}, "notes": ["Only the neutral defect was calculated, though in a crystal with a gap a charged one may cost less.", "An element's sites are numbered in the order in which the structure lists them.", "The remaining notes are on the crystal's structure and ground state.", "r²SCAN+U can choose the wrong magnetic order, or give one to a crystal that really has none."], "structure": {"cell": {"a": 3.858, "c": 27.245}, "sites": [["Sr", "4e", 0, 0, 0.2998], ["Sr", "4e", 0, 0, 0.4324], ["Cr", "2a", 0, 0, 0], ["Cr", "4e", 0, 0, 0.1383], ["O", "4c", 0, 0.5, 0], ["O", "4e", 0, 0, 0.0685], ["O", "4e", 0, 0, 0.2074], ["O", "8g", 0, 0.5, 0.1374]], "relaxed_in": "r²SCAN+U (U = 1 eV on Cr)", "starting_structure": "a calculated one from the Open Quantum Materials Database"}, "values": {"energy_to_exchange_two_nearby_atoms_eV": null}, "ground_state": {"method": "r²SCAN+U", "program": "dft", "energy_above_hull_meV_per_atom": 20, "magnetic_order": "antiferromagnetic"}, "notes_on_the_results": {"notes": ["Its energy isn't settled. The crystal itself has a lower form, into which the defect lets it relax. With both atoms back on their own sites, the supercell of 136 atoms relaxes to 4 meV per atom under the crystal, or 0.59 eV in all. There O has moved furthest, by 0.08 Å, and to within 0.1 Å the space group is P1. It changes how the orbitals are filled over 5.3 Å away, so the supercell has left the crystal's state. In a supercell of 136 atoms that repeats every 10.9 Å, the calculation gave 5.61 eV for the exchange of Cr1–Sr1 (6.10 Å). The swap is set against the supercell relaxed without it, which lies 0.59 eV under the undistorted crystal. A lone swap's energy in this crystal may be very different, so nothing here counts as a value. A learned potential (PET-OMat) gave DFT its first guess.", "The remaining notes are on the crystal's structure and ground state.", "In our tests on oxides of tetravalent or pentavalent Cr, so narrow a gap in r²SCAN with a U was typically a quarter of HSE06's. So it may be several times too narrow, though the only one that we could set against measurement was too wide."]}, "run_times": {"this_property": ["The learned potential PET-OMat, relaxations of a supercell with an antisite pair (136 atoms, 4 defect positions): 2.0 min on 16 vCPUs (Intel Xeon).", "r²SCAN+U relaxation in a fixed cell, 10 runs (136 atoms, 12 k-points, spin-polarised): from 11 min (7 steps) to 34 min (24 steps) on 16 vCPUs (AMD EPYC), summing to 3.3 h.", "r²SCAN+U single point, 16 runs (spin-polarised): from 17 s (34 atoms, 48 k-points) to 21 min (136 atoms, 30 k-points) on 16 vCPUs (AMD EPYC), summing to 2.2 h.", "Together these used 89 vCPU-hours.", "Its runs, timed or not, include those on the perfect crystal."]}}